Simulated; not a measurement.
{"formula": "Fe9Al15O32", "space_group": "C2", "property": "electric field gradients and quadrupole couplings", "method": {"name": "r²SCAN+U (U = 2.5 eV on Fe)", "program": "dft", "known_error": "In our tests on 74 crystals, none a known magnet or with a U, 83 quadrupole couplings lay typically 10% from the measured ones, but small ones can be far off, and in four salts with nearly degenerate d orbitals Fe's Mössbauer splittings were mostly 1.6 to 3 times too large."}, "notes": ["The gradients are for atoms at rest. Vzz is the tensor's principal value of largest size. A coupling is the size of eQVzz/h, for the isotope's tabulated quadrupole moment Q (Stone, IAEA, INDC(NDS)-0833, 2021). A site's number counts its element's sites in the structure's order.", "The gradients are those of the magnetic state, whose order, uneven filling of the orbitals or slight distortion can give a site a gradient or an asymmetry that the structure's symmetry forbids. Where it makes a site's atoms differ, the largest is given. An NQR line leaves out the hyperfine field of that order, which would split it.", "The remaining notes are on the crystal's structure and ground state.", "In our tests on oxides, the gap in r²SCAN with a U missed measured ones by 0.5 eV on average, and was about as often too wide as too narrow.", "r²SCAN+U can choose the wrong magnetic order, or give one to a crystal that really has none.", "With a U, an order of the d orbitals can distort a crystal far more than it really does."], "caution": "Some of these results are doubtful; see the notes after them.", "values": {"sites": {"Fe1": {"Vzz_1e21_V_per_m2": -5.08, "asymmetry": 0.44}, "Fe2": {"Vzz_1e21_V_per_m2": 19.9, "asymmetry": 0.03}, "Fe3": {"Vzz_1e21_V_per_m2": 20.5, "asymmetry": 0.09}, "Fe4": {"Vzz_1e21_V_per_m2": 19.8, "asymmetry": 0.1}, "Fe5": {"Vzz_1e21_V_per_m2": 20.6, "asymmetry": 0.09}, "Al1": {"Vzz_1e21_V_per_m2": -1.11, "asymmetry": 0.39, "Vzz_axis": "at 47° to its shortest bond (to O)", "isotope": "27Al", "quadrupole_coupling_size_MHz": 3.93, "highest_NQR_line_MHz": 1.15}, "Al2": {"Vzz_1e21_V_per_m2": -1.09, "asymmetry": 0.15, "Vzz_axis": "at 48° to its shortest bond (to O)", "isotope": "27Al", "quadrupole_coupling_size_MHz": 3.87, "highest_NQR_line_MHz": 1.16}, "Al3": {"Vzz_1e21_V_per_m2": -1.08, "asymmetry": 0.18, "Vzz_axis": "at 47° to its shortest bond (to O)", "isotope": "27Al", "quadrupole_coupling_size_MHz": 3.83, "highest_NQR_line_MHz": 1.14}, "Al4": {"Vzz_1e21_V_per_m2": -1.05, "asymmetry": 0.21, "Vzz_axis": "at 47° to its shortest bond (to O)", "isotope": "27Al", "quadrupole_coupling_size_MHz": 3.71, "highest_NQR_line_MHz": 1.1}, "Al5": {"Vzz_1e21_V_per_m2": -0.99, "asymmetry": 0.39, "Vzz_axis": "at 46° to its shortest bond (to O)", "isotope": "27Al", "quadrupole_coupling_size_MHz": 3.51, "highest_NQR_line_MHz": 1.02}, "Al6": {"Vzz_1e21_V_per_m2": -1.12, "asymmetry": 0.08, "Vzz_axis": "at 48° to its shortest bond (to O)", "isotope": "27Al", "quadrupole_coupling_size_MHz": 3.96, "highest_NQR_line_MHz": 1.19}, "Al7": {"Vzz_1e21_V_per_m2": 0.93, "asymmetry": 0.79, "Vzz_axis": "at 75° to its shortest bond (to O)", "isotope": "27Al", "quadrupole_coupling_size_MHz": 3.3, "highest_NQR_line_MHz": 0.905}, "Al8": {"Vzz_1e21_V_per_m2": -1.1, "asymmetry": 0.06, "Vzz_axis": "at 48° to its shortest bond (to O)", "isotope": "27Al", "quadrupole_coupling_size_MHz": 3.89, "highest_NQR_line_MHz": 1.16}, "O1": {"Vzz_1e21_V_per_m2": 0.52, "asymmetry": 0.9, "isotope": "17O", "quadrupole_coupling_size_MHz": 0.323, "highest_NQR_line_MHz": 0.087}, "O2": {"Vzz_1e21_V_per_m2": 0.64, "asymmetry": 0.13, "isotope": "17O", "quadrupole_coupling_size_MHz": 0.398, "highest_NQR_line_MHz": 0.119}, "O3": {"Vzz_1e21_V_per_m2": 0.42, "asymmetry": 0.59, "isotope": "17O", "quadrupole_coupling_size_MHz": 0.257, "highest_NQR_line_MHz": 0.073}, "O4": {"Vzz_1e21_V_per_m2": 0.52, "asymmetry": 0.93, "isotope": "17O", "quadrupole_coupling_size_MHz": 0.322, "highest_NQR_line_MHz": 0.086}, "O5": {"Vzz_1e21_V_per_m2": 0.73, "asymmetry": 0.27, "isotope": "17O", "quadrupole_coupling_size_MHz": 0.451, "highest_NQR_line_MHz": 0.133}, "O6": {"Vzz_1e21_V_per_m2": 0.57, "asymmetry": 0.57, "isotope": "17O", "quadrupole_coupling_size_MHz": 0.352, "highest_NQR_line_MHz": 0.1}, "O7": {"Vzz_1e21_V_per_m2": -0.91, "asymmetry": 0.33, "isotope": "17O", "quadrupole_coupling_size_MHz": 0.562, "highest_NQR_line_MHz": 0.165}, "O8": {"Vzz_1e21_V_per_m2": 0.82, "asymmetry": 0.94, "isotope": "17O", "quadrupole_coupling_size_MHz": 0.506, "highest_NQR_line_MHz": 0.135}, "O9": {"Vzz_1e21_V_per_m2": 0.61, "asymmetry": 0.4, "isotope": "17O", "quadrupole_coupling_size_MHz": 0.38, "highest_NQR_line_MHz": 0.111}, "O10": {"Vzz_1e21_V_per_m2": 0.33, "asymmetry": 0.3, "isotope": "17O", "quadrupole_coupling_size_MHz": 0.206, "highest_NQR_line_MHz": 0.061}, "O11": {"Vzz_1e21_V_per_m2": 0.43, "asymmetry": 0.84, "isotope": "17O", "quadrupole_coupling_size_MHz": 0.264, "highest_NQR_line_MHz": 0.072}, "O12": {"Vzz_1e21_V_per_m2": 0.74, "asymmetry": 0.12, "isotope": "17O", "quadrupole_coupling_size_MHz": 0.459, "highest_NQR_line_MHz": 0.137}, "O13": {"Vzz_1e21_V_per_m2": 0.38, "asymmetry": 0.47, "isotope": "17O", "quadrupole_coupling_size_MHz": 0.238, "highest_NQR_line_MHz": 0.069}, "O14": {"Vzz_1e21_V_per_m2": -0.61, "asymmetry": 0.65, "isotope": "17O", "quadrupole_coupling_size_MHz": 0.378, "highest_NQR_line_MHz": 0.106}, "O15": {"Vzz_1e21_V_per_m2": -0.58, "asymmetry": 0.68, "isotope": "17O", "quadrupole_coupling_size_MHz": 0.357, "highest_NQR_line_MHz": 0.1}, "O16": {"Vzz_1e21_V_per_m2": 0.36, "asymmetry": 0.59, "isotope": "17O", "quadrupole_coupling_size_MHz": 0.223, "highest_NQR_line_MHz": 0.063}}}, "structure": {"cell": {"a": 10.041, "b": 5.774, "c": 19.167, "beta": 100.48}, "sites": [["Fe", "2a", 0, 0, 0], ["Fe", "4c", 0.0305, 0.5056, 0.095], ["Fe", "4c", 0.0337, 0.0064, 0.5928], ["Fe", "4c", 0.212, 0.0122, 0.157], ["Fe", "4c", 0.2229, 0.5134, 0.6563], ["Al", "2b", 0, 0.5054, 0.5], ["Al", "4c", 0.0064, 0.2648, 0.7495], ["Al", "4c", 0.0057, 0.7647, 0.7485], ["Al", "4c", 0.1218, 0.5099, 0.3754], ["Al", "4c", 0.1309, 0.0089, 0.8736], ["Al", "4c", 0.2439, 0.5154, 0.2506], ["Al", "4c", 0.2499, 0.2522, 0.0007], ["Al", "4c", 0.2497, 0.2559, 0.4995], ["O", "4c", 0.0375, 0.0139, 0.1929], ["O", "4c", 0.0474, 0.5144, 0.6906], ["O", "4c", 0.0596, 0.5162, 0.2001], ["O", "4c", 0.0726, 0.0154, 0.6983], ["O", "4c", 0.0736, 0.2876, 0.4415], ["O", "4c", 0.0736, 0.7269, 0.4425], ["O", "4c", 0.0796, 0.2279, 0.9388], ["O", "4c", 0.0808, 0.7805, 0.9367], ["O", "4c", 0.1709, 0.2945, 0.3085], ["O", "4c", 0.1707, 0.7322, 0.3099], ["O", "4c", 0.1823, 0.2309, 0.8084], ["O", "4c", 0.183, 0.7947, 0.807], ["O", "4c", 0.1851, 0.5046, 0.5509], ["O", "4c", 0.1913, 0.0001, 0.0522], ["O", "4c", 0.2028, 0.5032, 0.0579], ["O", "4c", 0.2092, 0.0069, 0.5591]], "relaxed_in": "r²SCAN+U (U = 2.5 eV on Fe)", "starting_structure": "a calculated one from the Materials Project"}, "ground_state": {"method": "r²SCAN+U", "program": "dft", "energy_above_hull_meV_per_atom": 5, "magnetic_order": "antiferromagnetic"}, "notes_on_the_results": {"notes": ["By Löwdin's projections, Al1's p orbital along the axis of Vzz holds 0.42 electrons, and the two across it 0.43 each on average; Al6's p orbital along the axis of Vzz holds 0.42 electrons, and the two across it 0.43 each on average; Al8's p orbital along the axis of Vzz holds 0.42 electrons, and the two across it 0.43 each on average. These counts move charge from anions to cations, so they compare only between sites with like neighbours, and to about 0.03 electron. In our tests an imbalance of under 0.2 electron followed the gradient poorly.", "Where the asymmetry is near 1, Vzz's sign and axis say little.", "The remaining notes are on the crystal's structure and ground state.", "The crystal's relaxation began in space group C2/m with 56 atoms in the primitive cell, and didn't keep that symmetry.", "The electrons with a U may settle in several states, and this is the lowest that a search found in this cell."]}, "run_times": {"this_property": ["r²SCAN+U single point with electric field gradients (112 atoms, 49 k-points, spin-polarised): 27 min on 16 vCPUs (AMD EPYC).", "r²SCAN+U single point (112 atoms, 49 k-points, spin-polarised): 26 min on 16 vCPUs (AMD EPYC).", "Together these used 14 vCPU-hours."]}}